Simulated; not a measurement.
{"material": "amorphous Al₅₆B₃₃Si₁₁ oxide", "family": "silicate glasses and oxynitrides", "design": {"base": "Al", "second": "Si", "second_percent": 11, "third": "B", "third_percent": 33, "fourth": null, "fourth_percent": 0, "nitrogen": 0}, "nominal_atomic_percent": {"Al": 21.92, "B": 12.92, "O": 60.86, "Si": 4.31}, "method": "The learned potential PET-MAD-S 1.6 cooled 6 melts of about 100 atoms (starting temperature 3400 to 3800 K) at 94 to 100 K/ps, with its pressure corrected to DFT's, to 45% of their starting temperature, and then to 300 K in a few ps. r²SCAN+rVV10 then relaxed each glass's atoms and volume at 0 K. Springs kept the hot anions from pairing. So fast a quench leaves more disorder than a real glass has, and the composition may really crystallise or unmix. VASP then calculated the cells in r²SCAN+rVV10 at one k-point, without spin. A cell counts as relaxed if no force is over 0.15 eV/Å. A learned potential proposes how the ions follow a strain or a field, and directions in which it slides are pinned. That can leave one cell's modulus a fifth too high. The moduli are Voigt's averages, an upper bound. Neighbours are counted within 1.32 times the cation's usual distance to its three nearest anions, and their means are over the cations. The mean bond length averages each kind of bond's median. The formation energy is from the elements' crystals and molecules, whose runs had their own cutoff and k-meshes, with no correction. The electrons' responses are plain r²SCAN's. The spectrum is of independent electrons on a finer mesh, with the empty bands raised by HSE06's shift. Tauc's line is fitted where α is 30,000 to 200,000 per cm, and no gap is given where it ends well below the cells' lowest transitions. The index is at 633 nm, from ε∞ in a finite field, with that spectrum's dispersion.", "check_against_measurements": {"summary": "Against measurements on dense films and bulk glasses of oxides and oxynitrides, this method's mean error, and its root-mean-square error in a change, were: density 1% low and 5% (45 cases); Young's modulus 18% low and 21% (29 cases); index 1% high and 3% (34 cases); dielectric constant κ 3% low and 37% (76 cases); Tauc gap 13% low and 23% (31 cases, and 1 with no value). Over amorphous materials of all sorts, they were 1% high and 2% for 50 bond lengths, and 1% high and 13% for 53 coordination numbers. No formation energy or thermal conductivity was compared.", "properties": {"density": {"bar": "met", "least_change_taken_as_resolved": "12%"}, "Young's modulus": {"bar": "missed, with an error in a change of 21% (23% among films), against a bar of 11% and 64% for predicting no change", "least_change_taken_as_resolved": "26%"}, "refractive index": {"bar": "missed, with an error in a change of 4.1% among films, against a bar of 3.5% and 19% for predicting no change", "least_change_taken_as_resolved": "7%"}, "dielectric constant κ": {"bar": "missed, with an error in a change of 37% (45% among films), against a bar of 15% and 90% for predicting no change", "least_change_taken_as_resolved": "57%"}, "Tauc gap": {"bar": "missed, with an error in a change of 23%, against a bar of 9% and 39% for predicting no change", "least_change_taken_as_resolved": "26%"}, "mean bond length": {"bar": "missed, with an error in a change of 2.7% among films, against a bar of 2% and 22% for predicting no change", "least_change_taken_as_resolved": "4%"}, "mean coordination number": {"bar": "missed, with an error in a change of 13% (15% among films), against a bar of 10% and 69% for predicting no change", "least_change_taken_as_resolved": "17%"}}}, "density_g_per_cm3": {"mean": 2.641, "standard_error": 0.048, "cells": 6}, "youngs_modulus_gpa": {"mean": 109.03, "standard_error": 3.159, "cells": 4}, "refractive_index": {"mean": 1.591, "standard_error": 0.014, "cells": 4}, "static_dielectric_constant": {"mean": 6.347, "standard_error": 0.252, "cells": 4}, "tauc_gap_ev": {"mean": 6.447, "standard_error": 0.038, "cells": 4}, "mean_coordination": {"mean": 4.004, "standard_error": 0.038, "cells": 6}, "mean_bond_length_angstrom": {"mean": 1.68, "standard_error": 0.006, "cells": 6}, "formation_energy_ev_per_atom": {"mean": -2.938, "standard_error": 0.004, "cells": 6}, "reuss_lower_bound_on_youngs_modulus_gpa": 101.313, "neighbours": {"Al": {"O": {"number": 4.519, "median_distance_angstrom": 1.809}}, "B": {"O": {"number": 3.117, "median_distance_angstrom": 1.382}}, "O": {"Al": {"number": 1.626, "median_distance_angstrom": 1.809}, "B": {"number": 0.659, "median_distance_angstrom": 1.382}, "Si": {"number": 0.288, "median_distance_angstrom": 1.627}}, "Si": {"O": {"number": 4.038, "median_distance_angstrom": 1.627}}}, "spectrum": {"note": "Near and below the gap it includes the defect states that so fast a quench leaves.", "photon_energy_ev": [5.4, 5.9, 6.4, 6.9, 7.4, 7.9, 8.4, 8.9, 9.4], "epsilon_2": [0.0, 0.001, 0.021, 0.072, 0.172, 0.307, 0.521, 0.813, 1.153]}, "notes_on_the_results": {"remarks": ["Cell 3 gave no elastic constants. They came out unstable, which this method's noise can cause.", "Cell 4 gave no elastic constants. They came out unstable, which this method's noise can cause.", "HSE06's highest filled and lowest empty levels at Γ, which may be a defect's, lie 6.00, 5.61, 5.82, 6.11 eV apart in the cells. It puts the six levels on each side of the gap 1.16 eV further apart, on average, than r²SCAN does.", "Tauc's line is fitted to the cells' mean r²SCAN spectrum of independent electrons, raised by that much, where α is 30,000 to 200,000 cm⁻¹. α first reaches 10,000 cm⁻¹ at 6.85 eV and 100,000 cm⁻¹ at 8.30 eV.", "The cells' own indices are 1.588, 1.630, 1.579, 1.565, and those cells' mean density is 2.663 g/cm³."]}, "run_times": ["melt and quench on the learned potential PET-MAD-S 1.6 (with VASP's single points, to correct its pressure), 6 runs (97 to 102 atoms): 5,302 to 7,039 s each on 4 vCPUs (AMD EPYC, Intel Xeon).", "r²SCAN+rVV10 relaxation in VASP, 6 runs (97 to 102 atoms): 170 to 451 s each on 16 vCPUs (AMD EPYC, Intel Xeon).", "r²SCAN response to a field in VASP, 4 runs (97 to 102 atoms): 790 to 997 s each on 16 vCPUs (AMD EPYC).", "r²SCAN+rVV10 force constants in VASP, 4 runs (97 to 102 atoms): 349 to 2,492 s each on 16 vCPUs (AMD EPYC, Intel Xeon).", "r²SCAN+rVV10 elastic constants in VASP, 4 runs (97 to 102 atoms): 614 to 1,109 s each on 16 vCPUs (AMD EPYC).", "HSE06 levels in VASP, 4 runs (97 to 102 atoms): 122 to 166 s each on 16 vCPUs (AMD EPYC).", "r²SCAN optical spectrum in VASP, 4 runs (97 to 102 atoms): 330 to 763 s each on 16 vCPUs (AMD EPYC).", "r²SCAN+rVV10 elastic constants in VASP, with no result, 2 runs: 773 to 1,270 s each on 16 vCPUs (AMD EPYC, Intel Xeon)."]}